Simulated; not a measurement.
{"material": "amorphous SiO₂/largely crystalline HfO₂ with an oxide layer of 75% Ag and 25% B", "family": "dipole layers between amorphous silica and largely crystalline hafnia", "design": {"dopant": "B", "codopant": "Ag", "share": 75}, "added_cations_1e14_per_cm2": {"Ag": 5.44, "B": 1.81}, "method": "Learned potentials made this structure. NEP89 quenched the two films, and PET-MAD relaxed them, and then, with every mass set to 25 u, melted the middle of the stack at 5000 K, held it at 3200 K for 4.5 ps, cooled it to 1400 K in 9 ps and then to 100 K, and relaxed it. r²SCAN at 500 eV (PAW, Γ point, dipole correction) then relaxed it for up to 12 steps, towards 0.12 eV/Å. Atoms tagged 0 stayed where the potentials put them, and those tagged 2 moved as one body. The undoped stacks' and crystalline oxides' values were calculated beforehand in the DFT code, with the same PAW files. A threshold shift is the vacuum step of a blank, which is the same stack with a layer of HfO₂, less this stack's.", "check_against_measurements": "This method missed its check: for six elements, differences between mean shifts were 0.32 V off, where 0.25 was allowed and predicting no change gives 0.44. That supports a large change's direction, and not its size. The other quantities are unchecked. No measured shift was compared for Ag. No measured shift was compared for B.", "limits": "There is no silicon channel, gate metal or fixed charge, and the layer was put at the interface by hand. The potentials have no explicit long-range electrostatics. PET-MAD's energies favour large dipoles more than r²SCAN's do, so it probably exaggerates differences between layers. The slab's free faces can set its gap. The melt's height is fixed by an assumed volume for each oxide, which the added thickness mostly repeats.", "note": "This is one small glass. Its step scatters from glass to glass by 0.6 to 1.2 V, depending on the layer, so only the mean of many is a prediction. A state's shares are as the DFT code divides it among the atoms, and another division would give other shares.", "zero_of_the_shifts": "The blank only adds HfO₂ to HfO₂, which should shift nothing, yet its vacuum step lies 0.26 ± 0.05 V from that of the stack with no layer, for an unknown cause. So the zero of these shifts is unsure by about that much, and those from the blank were mostly more negative than the measured ones.", "threshold_shift_of_all_cells_V": {"mean": -0.777, "standard_error": 0.094, "cells": 124, "mean_from_the_stack_with_no_layer": -0.51}, "r2SCAN": {"vacuum_step_hafnia_less_silica_eV": -0.001, "slab_gap_eV": 0.845, "highest_filled_state_shares": {"Si": 0.0, "O": 0.47, "Hf": 0.02, "Ag": 0.51, "B": 0.0}, "lowest_empty_state_shares": {"Si": 0.02, "O": 0.36, "Hf": 0.05, "Ag": 0.57, "B": 0.0}, "threshold_shift_V": -1.391, "largest_force_left_eV_per_angstrom": 0.609, "dopants": {"Ag": {"effective_coordination_number": 3.05, "oxygen_bond_angstrom": 2.358, "share_of_its_oxygens_on_Si": 0.4, "share_of_its_oxygens_on_Hf": 0.67}, "B": {"effective_coordination_number": 2.95, "oxygen_bond_angstrom": 1.367, "share_of_its_oxygens_on_Si": 0.67, "share_of_its_oxygens_on_Hf": 0.33}}, "Si_O_Si_bridges": 46, "oxygens_on_one_Si": 5, "O_O_bonds": 0}, "structure_from_the_learned_potentials": {"cell_angstrom": [10.5, 10.5, 28.0], "elements": "Si O O O O O O O O O Si Si O Si O O O O O Si O O Si Si Si O O Si O O O O O Si Si Si Si O O O Si O Si O O Si O Si O O O O O O O Si Si O O Si O Si Si O O Si O O O O O Si Hf Hf O Hf Hf O O O Hf O Hf O O O O O O O O O O O Hf Hf O O O O O O O O O O O Hf O O O Hf O Hf Hf O Hf O O Hf O Hf Hf O O Hf O O Hf O O Hf Hf O Hf O O O Hf O Hf O O Hf Ag Ag Ag B O O B O Ag Ag O O O Ag", "tags": "01001000000011111010000110011010001111010101011010101011001001100001111011121212221222222221112211222112122112121211121212221112211121211112122111111111111111", "positions_angstrom": [[1.001, 0.464, 6.038], [0.873, 9.33, 9.803], [0.733, 9.462, 5.411], [10.414, 1.648, 5.697], [2.854, 9.242, 11.784], [9.079, 9.995, 8.375], [3.467, 5.588, 7.25], [7.79, 6.24, 5.05], [2.524, 7.428, 5.425], [0.857, 7.606, 7.363], [3.625, 1.691, 6.502], [9.263, 5.832, 5.633], [9.339, 2.114, 11.997], [4.431, 9.58, 11.69], [7.446, 0.796, 12.676], [7.723, 3.929, 12.098], [7.271, 6.482, 11.431], [1.061, 4.887, 7.6], [0.65, 0.101, 12.053], [0.24, 6.236, 7.993], [2.949, 3.075, 6.988], [9.174, 3.035, 7.73], [0.988, 7.881, 5.761], [8.17, 5.145, 11.162], [2.39, 3.844, 11.002], [4.939, 6.402, 5.102], [7.831, 2.153, 5.672], [0.178, 1.545, 11.379], [0.3, 6.416, 9.583], [4.55, 7.909, 7.182], [4.755, 2.183, 9.723], [6.599, 3.22, 7.73], [0.977, 0.293, 7.644], [2.572, 4.368, 7.863], [7.649, 2.251, 11.676], [0.07, 10.433, 8.906], [0.529, 6.281, 11.178], [7.405, 8.914, 10.214], [10.41, 6.859, 5.04], [5.309, 8.185, 11.784], [3.802, 6.824, 6.217], [7.761, 2.314, 9.969], [9.294, 2.764, 6.106], [8.109, 4.79, 9.554], [5.089, 1.95, 5.834], [6.458, 7.681, 10.742], [2.636, 4.064, 9.422], [7.906, 3.385, 8.707], [1.384, 2.655, 11.439], [3.947, 0.714, 7.735], [4.979, 10.411, 12.97], [9.305, 6.053, 7.257], [10.453, 1.253, 9.802], [6.349, 5.993, 7.212], [1.78, 5.281, 11.551], [6.469, 0.037, 13.74], [7.565, 9.588, 8.706], [6.233, 4.165, 5.275], [0.747, 7.759, 11.842], [6.339, 5.727, 5.605], [6.504, 0.295, 8.48], [4.994, 0.738, 9.009], [1.277, 9.25, 11.382], [2.498, 0.951, 5.59], [7.126, 8.416, 7.687], [6.422, 2.822, 6.143], [9.533, 4.225, 5.38], [9.662, 5.586, 11.703], [5.638, 7.108, 9.472], [3.866, 3.477, 11.571], [4.641, 10.168, 10.191], [5.906, 7.376, 7.917], [1.777, 2.955, 18.843], [8.71, 2.789, 18.83], [7.507, 9.129, 16.588], [8.796, 7.163, 22.531], [5.372, 8.329, 18.84], [1.792, 8.417, 20.947], [3.527, 9.564, 19.38], [1.795, 0.442, 21.141], [3.545, 9.829, 21.43], [5.294, 8.417, 20.949], [0.172, 0.327, 17.681], [0.048, 6.013, 22.954], [3.544, 3.206, 22.902], [8.795, 5.69, 21.145], [0.045, 8.453, 22.903], [5.293, 3.167, 20.945], [7.041, 3.205, 22.901], [7.044, 8.456, 22.906], [3.546, 0.766, 22.955], [3.543, 5.747, 15.297], [3.752, 7.133, 18.51], [6.913, 1.819, 18.9], [3.545, 4.578, 21.43], [0.045, 9.828, 21.433], [1.824, 1.557, 17.284], [1.682, 4.273, 17.273], [0.045, 3.205, 22.9], [7.044, 0.766, 22.96], [1.795, 3.168, 20.945], [6.909, 7.068, 18.62], [0.034, 1.842, 19.109], [3.546, 6.015, 22.958], [1.62, 6.776, 17.261], [8.794, 8.417, 20.949], [5.297, 0.442, 21.141], [3.507, 0.439, 17.819], [5.254, 4.636, 17.322], [5.294, 5.692, 21.142], [1.96, 9.596, 17.365], [7.044, 9.828, 21.435], [6.728, 8.967, 14.289], [1.796, 7.162, 22.529], [5.256, 3.117, 18.786], [3.476, 4.372, 19.214], [6.785, 0.458, 17.296], [8.794, 0.441, 21.146], [8.793, 1.192, 17.325], [5.295, 1.913, 22.529], [0.106, 4.351, 19.356], [8.795, 1.914, 22.53], [5.294, 7.163, 22.531], [7.043, 6.016, 22.955], [5.061, 1.73, 17.235], [7.19, 5.5, 17.201], [3.517, 1.844, 19.247], [0.045, 0.766, 22.956], [1.796, 1.915, 22.528], [10.451, 7.093, 19.109], [0.082, 9.64, 19.329], [1.776, 8.189, 18.759], [7.043, 4.579, 21.43], [8.891, 4.163, 17.382], [0.046, 4.579, 21.43], [5.088, 9.666, 17.354], [7.043, 4.318, 19.216], [7.406, 4.81, 15.246], [8.779, 8.261, 18.508], [1.798, 5.693, 21.139], [0.012, 5.553, 17.761], [3.541, 8.456, 22.9], [8.794, 3.167, 20.946], [3.326, 5.524, 17.295], [9.306, 5.327, 14.281], [10.235, 7.735, 15.311], [5.268, 4.587, 14.503], [6.89, 8.405, 15.613], [8.905, 6.674, 17.141], [6.516, 0.827, 15.163], [4.878, 2.679, 11.02], [9.898, 9.104, 17.018], [1.465, 5.776, 14.531], [4.785, 7.274, 14.132], [5.93, 2.401, 11.774], [6.393, 7.168, 15.875], [7.122, 9.621, 19.171], [7.211, 2.788, 15.132]]}, "structure_after_r2SCAN": {"cell_angstrom": [10.5, 10.5, 28.0], "elements": "Si O O O O O O O O O Si Si O Si O O O O O Si O O Si Si Si O O Si O O O O O Si Si Si Si O O O Si O Si O O Si O Si O O O O O O O Si Si O O Si O Si Si O O Si O O O O O Si Hf Hf O Hf Hf O O O Hf O Hf O O O O O O O O O O O Hf Hf O O O O O O O O O O O Hf O O O Hf O Hf Hf O Hf O O Hf O Hf Hf O O Hf O O Hf O O Hf Hf O Hf O O O Hf O Hf O O Hf Ag Ag Ag B O O B O Ag Ag O O O Ag", "tags": "01001000000011111010000110011010001111010101011010101011001001100001111011121212221222222221112211222112122112121211121212221112211121211112122111111111111111", "positions_angstrom": [[1.001, 0.464, 6.038], [0.815, 9.302, 9.784], [0.733, 9.462, 5.411], [10.414, 1.648, 5.697], [2.806, 9.161, 11.688], [9.079, 9.995, 8.375], [3.467, 5.588, 7.25], [7.79, 6.24, 5.05], [2.524, 7.428, 5.425], [0.857, 7.606, 7.363], [3.625, 1.691, 6.502], [9.263, 5.832, 5.633], [9.339, 2.082, 12.003], [4.351, 9.551, 11.503], [7.386, 0.712, 12.15], [7.862, 3.937, 12.058], [7.278, 6.505, 11.432], [1.061, 4.887, 7.6], [0.644, 0.083, 12.061], [0.24, 6.236, 7.993], [2.949, 3.075, 6.988], [9.174, 3.035, 7.73], [0.988, 7.881, 5.761], [8.192, 5.185, 11.146], [2.37, 3.828, 10.989], [4.939, 6.402, 5.102], [7.831, 2.153, 5.672], [0.175, 1.538, 11.385], [0.26, 6.438, 9.581], [4.55, 7.909, 7.182], [4.716, 2.049, 9.837], [6.599, 3.22, 7.73], [0.977, 0.293, 7.644], [2.572, 4.368, 7.863], [7.686, 2.284, 11.57], [0.056, 10.439, 8.894], [0.523, 6.31, 11.155], [7.426, 8.898, 10.198], [10.41, 6.859, 5.04], [5.286, 8.219, 11.709], [3.802, 6.824, 6.217], [7.791, 2.304, 9.905], [9.294, 2.764, 6.106], [8.143, 4.799, 9.55], [5.089, 1.95, 5.834], [6.458, 7.694, 10.719], [2.659, 4.042, 9.42], [7.906, 3.385, 8.707], [1.363, 2.661, 11.454], [3.947, 0.714, 7.735], [4.803, 10.68, 12.548], [9.305, 6.053, 7.257], [10.488, 1.253, 9.805], [6.349, 5.993, 7.212], [1.748, 5.281, 11.502], [6.297, 0.335, 13.285], [7.565, 9.588, 8.706], [6.233, 4.165, 5.275], [0.688, 7.779, 11.866], [6.339, 5.727, 5.605], [6.504, 0.295, 8.48], [4.978, 0.682, 8.99], [1.243, 9.245, 11.342], [2.498, 0.951, 5.59], [7.126, 8.416, 7.687], [6.422, 2.822, 6.143], [9.533, 4.225, 5.38], [9.654, 5.694, 11.765], [5.667, 7.057, 9.466], [3.82, 3.457, 11.617], [4.536, 9.95, 9.95], [5.906, 7.376, 7.917], [1.352, 3.708, 17.972], [8.339, 3.558, 17.987], [7.072, 9.75, 16.13], [8.392, 7.97, 21.644], [5.081, 9.03, 17.886], [1.388, 9.224, 20.059], [3.094, 10.365, 18.466], [1.392, 1.25, 20.254], [3.141, 10.636, 20.543], [4.891, 9.224, 20.061], [-0.226, 1.107, 16.764], [-0.356, 6.82, 22.067], [3.141, 4.013, 22.014], [8.391, 6.498, 20.258], [-0.359, 9.26, 22.016], [4.89, 3.974, 20.058], [6.637, 4.012, 22.014], [6.64, 9.263, 22.019], [3.142, 1.573, 22.068], [3.058, 5.945, 14.551], [3.343, 7.931, 17.699], [6.501, 2.617, 18.086], [3.141, 5.385, 20.543], [-0.359, 10.635, 20.546], [1.419, 2.338, 16.368], [1.204, 5.046, 16.396], [-0.358, 4.012, 22.012], [6.64, 1.573, 22.072], [1.392, 3.975, 20.058], [6.713, 7.808, 18.016], [-0.35, 2.588, 18.228], [3.142, 6.822, 22.07], [1.243, 7.562, 16.34], [8.39, 9.224, 20.061], [4.893, 1.249, 20.254], [3.103, 1.201, 16.908], [4.845, 5.41, 16.597], [4.89, 6.499, 20.255], [1.574, 10.348, 16.425], [6.641, 10.635, 20.548], [6.497, 9.319, 13.894], [1.393, 7.97, 21.641], [4.834, 3.85, 17.945], [2.997, 5.142, 18.323], [6.404, 1.227, 16.582], [8.39, 1.248, 20.259], [8.387, 1.965, 16.498], [4.892, 2.72, 21.642], [-0.321, 5.102, 18.481], [8.391, 2.721, 21.643], [4.891, 7.97, 21.644], [6.64, 6.824, 22.068], [4.677, 2.538, 16.311], [6.765, 6.223, 16.582], [3.117, 2.619, 18.329], [-0.358, 1.573, 22.068], [1.392, 2.722, 21.641], [10.089, 7.887, 18.226], [-0.327, 10.429, 18.414], [1.444, 8.991, 17.895], [6.64, 5.386, 20.543], [8.521, 4.922, 16.516], [-0.358, 5.386, 20.542], [4.692, 10.474, 16.485], [6.682, 5.073, 18.359], [6.735, 5.67, 14.585], [8.422, 9.067, 17.716], [1.394, 6.5, 20.251], [-0.39, 6.35, 16.938], [3.137, 9.264, 22.013], [8.39, 3.974, 20.059], [2.939, 6.27, 16.55], [8.686, 6.58, 14.007], [10.645, 8.744, 14.608], [4.315, 4.022, 14.214], [6.397, 8.988, 15.235], [8.516, 7.428, 16.172], [6.358, 1.421, 14.471], [4.869, 2.681, 11.062], [9.509, 9.884, 16.103], [0.94, 5.558, 14.091], [4.958, 6.771, 13.63], [5.99, 2.641, 11.758], [5.632, 7.959, 15.694], [6.678, 10.452, 18.388], [7.02, 3.554, 14.428]]}, "run_times": ["melt and quench of 2 cells with the learned potential PET-MAD, 64 runs (158 atoms): 3,214 to 6,331 s each on 4 vCPUs (AMD EPYC, Intel Xeon).", "r²SCAN relaxation, 126 runs (158 atoms): 135 to 856 s each on 16 vCPUs (AMD EPYC, Intel Xeon).", "HSE06 single point, 4 runs (158 atoms): 378 to 540 s each on 16 vCPUs (AMD EPYC)."]}